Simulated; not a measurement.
{"formula": "Ba2NiPd", "space_group": "R3m", "property": "optical response and colour of a metal", "method": {"name": "r²SCAN+rVV10", "program": "dft", "known_error": "In our tests on 21 metals, its reflectance near 633 nm missed the measured one by 4 percentage points in the median, but by 19 to 28 in copper, TiN and AuAl₂, and in an earlier test by 38 in VN."}, "notes": ["The spectrum is that of independent particles, without local fields or spin–orbit coupling. The free electrons' damping isn't calculated, but taken as 0.1 eV. The transitions between bands are smeared by 0.1 eV, and their lifetimes, which would smooth peaks and dips, are left out.", "A reflectance is a flat surface's at normal incidence, and the colour is that of its mirror reflection in daylight. They and ε are means over polarisations. The film is free-standing and has that mean ε, and the sunlight is AM1.5G. The sphere is far smaller than the wavelength, and a value for a range is a mean over photon energy. The dip is the lowest clear local minimum from 390 to 750 nm, and its place is only rough.", "These are the figures of the magnetic order that is given, and can change much with that order. The plasma energy and colour can be far off if the moments are false. Local fields would change ε most for light polarised perpendicular to its layers.", "The lowest plasmon is taken as the first energy at which ε₁ rises through zero with an ε₂ under 2, or under 5 if that zero is sharp. The strongest peak of energy loss can lie far higher."], "caution": "The crystal's structure or ground state is in some doubt; see the notes after the results.", "values": {"unscreened_plasma_energy_of_free_electrons_eV": 2.26, "least_unscreened_plasma_energy_over_polarisations_eV": 2.12, "polarisation_of_plasmon_and_onset": "along c", "lowest_plasmon_eV": 7.87, "interband_onset_eV": null, "reflectance_percent": {"450 nm": 46, "550 nm": 43, "633 nm": 44, "650 nm": 43}, "permittivity_at_633_nm": {"ε1": 1.7, "ε2": 13}, "dip_in_reflectance": {"wavelength_nm": 510, "reflectance_percent": 42}, "interband_ε2": {"0.5 eV": 32, "0.75 eV": 21, "1 eV": 17, "1.25 eV": 16, "1.5 eV": 14, "2 eV": 13, "3 eV": 7.4, "5 eV": 4.3}, "colour_CIELAB": {"L*": 72, "a*": 3, "b*": -2, "C*": 3}, "sunlight_absorbed_by_an_opaque_piece_percent": 53, "daylight_through_a_10_nm_film_percent": 36, "width_of_hyperbolic_range_eV": 0.0, "absorption_of_a_small_sphere_in_water_um2_per_um3": {"400 to 700 nm": 22, "700 to 1350 nm": 9.1}, "mean_interband_ε2_from_800_to_2500_nm": 19}, "structure": {"cell": {"a": 4.368, "c": 25.119}, "sites": [["Ba", "3a", 0, 0, 0], ["Ba", "3a", 0, 0, 0.1633], ["Ni", "3a", 0, 0, 0.4148], ["Pd", "3a", 0, 0, 0.7485]], "relaxed_in": "r²SCAN+rVV10", "starting_structure": "a calculated one from the Alexandria database"}, "ground_state": {"method": "r²SCAN+rVV10", "program": "dft", "energy_above_hull_meV_per_atom": 86, "magnetic_order": "ferromagnetic", "kind_of_order_is_decided_in_this_method": false}, "notes_on_the_results": {"notes": ["The free electrons' plasma energy is 2.26 eV (2.1 across c and 2.5 along c). The plasmon is given for light polarised along c, where the crystal conducts best. That polarisation's ε₁ first rises through zero at 1.19 eV, but with an ε₂ of 7.8 that is too damped to count as a plasmon. The lowest zero that is sharp, or has little loss, is the plasmon at 7.87 eV. By axis, the lowest plasmons are: 6.25 eV (a zero at 0.68 eV is too damped) across c and 7.87 eV (a zero at 1.19 eV is too damped) along c.", "For light polarised along c, the ε₂ of the transitions between bands is already over 1 at 0.3 eV, the lowest energy that is looked at, so no onset is given. A clear window, in which it stays under 1 just above the plasmon, is looked for only where the plasmon lies under 5 eV.", "At 633 nm, depending on the polarisation, it reflects 47% across c and 38% along c, a contrast of 9 points.", "The absorption of a small sphere of it in water has no strong, clear peak between 0.5 and 5 eV, but rises to 98 μm² per μm³ by 5 eV. The sphere's plasmon needs ε₁ near −3.5 and a small ε₂.", "From 2.12 eV to 4.60 eV, ε₁ is negative for one polarisation and positive for another, and that is the widest of several such stretches. But to count as hyperbolic it has to be larger in size than ε₂ in both, and no such range is 0.05 eV wide. Within that stretch it comes nearest at 2.94 eV, where ε is −4.6 + 8.0i across c and 4.2 + 7.3i along c.", "The remaining notes are on the crystal's structure and ground state.", "The crystal's relaxation began in space group Cm with 4 atoms in the primitive cell, and ended within 0.03 Å of the higher symmetry of space group R3m.", "The magnetic order is undecided, since the lowest states are too close to rank with confidence. DFT often gives a metal weak moments that the real one lacks, so this one's may not be real."]}, "run_times": {"this_property": ["r²SCAN+rVV10 single point with independent-particle optics (4 atoms, 1,600 k-points, 800-point k-mesh for the optics, 87 bands, k·p interpolation between the k-points, spin-polarised): 4.8 min on 16 vCPUs (Intel Xeon)."]}}